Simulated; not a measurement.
{"formula": "ZnSiAs2", "space_group": "I-42d", "property": "relaxed structure and ground state", "method": {"name": "HSEsol", "program": "dft", "in_general": "The crystal is relaxed with density functional theory in a plane-wave PAW code, using HSEsol, a hybrid of PBEsol with a quarter of exact exchange at short range, with spin. DFT starts from a learned potential's guess (PET-MAD or PET-OMat) where that lies near the starting structure, and from the starting structure too where the guess goes far. A few collinear magnetic orders are tried wherever a moment survives, and the relaxation keeps the starting symmetry unless such an order lowers it. All this is at 0 K, for perfectly ordered crystals, without zero-point energy, spin–orbit coupling, a Hubbard U or long-range dispersion forces. Here r²SCAN relaxes each crystal first and searches its magnetic orders. HSEsol then relaxes it again on a coarser k-mesh, and its energy is corrected to the usual mesh by the change that r²SCAN shows between the two. In HSE06, where we tested it, that leaves an error of about 2 meV per atom in an insulator, and up to 20 in a metal. Where both functionals give a crystal no moments and a gap of over 0.15 eV, and r²SCAN shows that the coarser mesh displaces its structure, that is corrected in the same way.", "caveats": ["HSEsol keeps HSE06's screening length, which HSE06's authors chose partly by its agreement with 13 solids' measured band gaps, and this crystal may have been among them."]}, "structure": {"cell": {"a": 5.576, "c": 10.851}, "sites": [["Zn", "4a", 0, 0, 0], ["Si", "4b", 0, 0, 0.5], ["As", "8d", 0.2638, 0.25, 0.125]], "relaxed_in": "HSEsol", "starting_structure": "a calculated one from the Materials Project", "before_relaxation": {"space_group": "I-42d", "cell": {"a": 5.607, "c": 10.939}, "sites": [["Zn", "4a", 0, 0, 0], ["Si", "4b", 0, 0, 0.5], ["As", "8d", 0.2628, 0.25, 0.125]]}}, "values": {"volume_Å3_per_atom": 21.09, "density_g_per_cm3": 4.79, "formation_energy_eV_per_atom": -0.278, "band_gap_eV": 1.67, "least_direct_gap_eV": 1.67, "magnetic_order": "none"}, "notes_on_the_results": {"notes": ["Relaxed ZnSiAs₂: space group I-42d, 8 atoms in the primitive cell, 21.09 Å³ per atom, 4.79 g/cm³", "Neighbours: Zn has 4 As at 2.44 Å [ZnAs₄ tetrahedron]. Si has 4 As at 2.35 Å [SiAs₄ tetrahedron]. As has 2 Si at 2.35 Å and 2 Zn at 2.44 Å. The shortest Zn–Zn distance is 3.89 Å, Zn–Si 3.89 Å and Si–Si 3.89 Å.", "Formation energy: −0.278 eV per atom, from hcp Zn (space group P6_3/mmc), Si (space group Fd-3m) and black As (space group Cmce; HSEsol puts this form 19 meV per atom lower than grey As).", "Magnetism: no moments.", "r²SCAN had relaxed the crystal to 21.46 Å³ per atom.", "Band gap (HSEsol): 1.67 eV, direct, at Γ. On this structure r²SCAN's gap is 1.40 eV, and direct."]}, "run_times": {"this_calculation": ["r²SCAN single point, 4 runs (8 atoms): from 4 s (32 k-points) to 21 s (75 k-points, spin-polarised) on 4 vCPUs (AMD EPYC), summing to 43 s.", "r²SCAN relaxation (8 atoms, 75 k-points, 4 steps): 17 s on 4 vCPUs (AMD EPYC).", "HSEsol relaxation (8 atoms, 32 k-points, 4 steps): 1.9 min on 16 vCPUs (Intel Xeon).", "r²SCAN single point with band energies, 2 runs (8 atoms, 75 k-points): 9 s (bands at 11 k-points) and 12 s (bands at 61 k-points) on 4 vCPUs.", "HSEsol single point with band energies (8 atoms, 5×5×5 k-mesh, bands at 4 k-points): 67 s on 16 vCPUs (Intel Xeon).", "Together these used 54 vCPU-minutes."]}}